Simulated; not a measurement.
{"formula": "ZnGeO3", "space_group": "R3c", "property": "point defect", "of": {"defect": "Zn vacancy"}, "method": {"name": "r²SCAN supercell at one k-point, searched from several starting structures in PBEsol, corrected for its size, and set against HSE06's band edges", "program": "VASP 6.6.1, with our DFT code for the band edges and the permittivity, and pydefect 0.10.1 for the correction", "known_error": "This sort of defect wasn't checked systematically, but donors' levels deeper than 0.1 eV were 0.4 eV from measured ones on average, and anion vacancies' 0.6 eV, and localised holes were up to 0.8 eV too deep; formation energies were 0.5 eV off for Schottky and Frenkel pairs, nearly all in halides, and a like calculation of neutral oxygen vacancies was 0.8 eV off."}, "notes": ["Charges from +4 to −2 were calculated, in a supercell of 80 atoms whose images lie 10.0 Å apart. There, at one mean-value k-point, away from Γ, VASP relaxed 37 defect structures with PBEsol, and then, with r²SCAN, the best at each charge that the defect held. A relaxation stops, often at its first step in the second functional, once it is predicted to gain under 4 meV more in the first or 8 meV in the second, and that gain is counted. One that runs out of steps may have up to 50 meV left. The size correction (after Kumagai and Oba) uses a static permittivity of 14 to 26 by axis.", "At a charge of 0 or above, the vacancy's holes can bond the anions around it in many ways. So further starting structures brought those anions together, or moved one towards the empty site. The most promising new structures, if any, were also relaxed in r²SCAN, and count where it finds them clearly lower. A still lower one isn't ruled out.", "The remaining notes are on the crystal's structure and ground state.", "The gap of an oxide of Zn, Cd, In or tetravalent Sn in r²SCAN is often half the real one."], "caution": "Some of these results are doubtful; see the notes after them.", "values": {"host_band_gap_eV": 3.68, "stable_charges": null, "transition_levels": [{"charges": "+2/+1", "above_valence_band_eV": 0.53, "below_conduction_band_eV": 3.14}, {"charges": "+1/0", "above_valence_band_eV": null, "below_conduction_band_eV": null}, {"charges": "0/-1", "above_valence_band_eV": null, "below_conduction_band_eV": null}, {"charges": "-1/-2", "above_valence_band_eV": 1.23, "below_conduction_band_eV": 2.45, "kind": "hole localised at the defect"}], "formation_energy_with_fermi_level_at_valence_band_top_eV": {"+2": 2.81, "+1": 3.34, "0": null, "-1": 5.05, "-2": 6.29}, "formation_energy_with_fermi_level_in_mid_gap_eV": 2.61, "growth_for_these_energies": {"favours_the_defect": "most", "chemical_potentials_from_elements_at_0_K_eV": {"Zn": -2.31}, "in_equilibrium_with": ["the phases into which the crystal would decompose, in its place", "O₂ gas at 1000 K and 1 bar", "solid GeO₂ from the Materials Project", "solid Zn₂GeO₄ from Alexandria"]}, "opposite_growth": {"chemical_potentials_from_elements_at_0_K_eV": {"Zn": -0.68}, "in_equilibrium_with": ["the phases into which the crystal would decompose, in its place", "elemental Ge", "solid GeO₂ from the Materials Project", "solid Zn₂GeO₄ from Alexandria"], "adds_to_formation_energy_eV": 1.63}, "unpaired_electrons": {"+2": 0, "+1": 1, "0": 0, "-1": 1, "-2": 0}}, "structure": {"cell": {"a": 5.016, "c": 13.051}, "sites": [["Zn", "6a", 0, 0, 0], ["Ge", "6a", 0, 0, 0.2238], ["O", "18b", 0.0542, 0.345, 0.2967]], "relaxed_in": "r²SCAN", "starting_structure": "a calculated one from the Open Quantum Materials Database"}, "ground_state": {"method": "r²SCAN", "program": "our DFT code", "energy_above_hull_meV_per_atom": 81, "magnetic_order": "none"}, "notes_on_the_results": {"notes": ["Aligned by the mean electrostatic potential, HSE06's valence-band top lies 0.96 eV below r²SCAN's, and its conduction-band bottom 0.30 eV above r²SCAN's, whose gap is 2.42 eV with the supercell's settings. Unless it is said below, a deep level stays put while those edges move, so its depth changes by that edge's shift.", "The charges' crossing (+1/−2) lies 0.98 eV above the valence-band top. At the level (−1/−2) the hole is localised on a single O (one with 2 Ge and 1 Zn neighbours). Its energy is taken from the orbital that it empties, in the distorted cell with that orbital filled, since r²SCAN would spread it out, and moves with the valence-band top from r²SCAN to HSE06.", "At a charge of −2, its 6 nearest O (at first 1.97 to 2.28 Å away) move about 0.1 Å outwards. At a charge of +1, with one unpaired electron and 70% of the atoms' spin on one O, one O atom nearby moves 2.1 Å, into the empty site, and then has 1 O at 1.35 Å. At a charge of +2, one O atom nearby moves 2.2 Å, into the empty site, and then has 2 O at 1.40 to 1.67 Å. At a charge of −1 the defect has the localised hole. 69% of its orbital is on one O, with 12% on another O nearby. The first O's 2 bonds to Ge, of 1.82 to 1.86 Å, lengthen by 0.10 Å, and its bond to Zn, of 2.18 Å, lengthens by 0.03 Å.", "At a charge of 0 it or the atoms near it can rearrange, but the best such structure that was found misses being stable by 0.41 eV where it comes nearest: its 6 nearest O (at first 1.97 to 2.28 Å away) move by up to 0.2 Å outwards and 0.4 Å inwards, and two O have formed a bond of 1.52 Å.", "These energies put the crystal 81 meV per atom above its competing phases of other formulas, so it is taken as level with them, which narrows the chemical potentials' range or fixes them.", "The following capture's numbers are only for information, and aren't settled, since the energy of one of its two charges isn't. At a charge of +1 the defect can capture an electron from the conduction-band bottom, which frees 2.41 eV. The atoms then rearrange, by 11.2 amu^½ Å in mass-weighted distance, and give 2.80 eV to phonons, which is more than that, so it gives off no light. Of that relaxation, 0.36 eV is the correction for the cell's size, mostly for the ions' polarisation beyond it. The motion and its forces are only those within the cell. An atom moves by 1.5 Å or more, so that distance is too long if a like site lies nearer. By the forces that set off that motion, the phonons' mean energy is 33 meV, and so the Huang–Rhys factor is 84. The two states' parabolas cross 0.01 eV up, which is the classical barrier to capture without light. Any error in HSE06's gap passes into these energies. This capture is at the level (+1/0), 1.27 eV above the valence-band top and 2.41 eV below the conduction-band bottom. That isn't among the levels above, since the state at a charge of 0 misses being stable by 0.41 eV where it comes nearest. In that state, its 6 nearest O (at first 1.97 to 2.28 Å away) move by up to 0.2 Å outwards and 0.4 Å inwards, and two O have formed a bond of 1.52 Å.", "These further numbers aren't settled. A state at a charge of +3 isn't counted, since this method can't put a further, loosely held hole on the same footing as the trapped first one. If it is counted, then by r²SCAN's own states, at +4, +3, +2, +1, 0 and −2, without the trapped one, (+3/+2) lies 0.47 eV above the valence-band top.", "The closed shell at a charge of 0 came out unstable beside a stable open one, from whose structure it wasn't started. So a lower form or spin of it may have been missed, and its energy and levels aren't settled. By this method a hole also traps itself in the perfect crystal, by perhaps 0.29 eV, so no more than the rest of its depth binds it to the defect.", "These numbers aren't settled, and are only for information. The charges that came out stable are +2, +1, −1 and −2. With the Fermi level at the valence-band top, the formation energy came out at 4.61 eV at a charge of 0. Counted from the valence-band top, the runs put the level (+1/−1) at 0.86 eV.", "O₂ is taken as no richer than at 1000 K and 1 bar, and all else is at 0 K. With the Fermi level less than 0.53 eV below the conduction-band bottom its energy is below zero, so it would form until it had pushed the Fermi level back. No growth is in equilibrium with so unstable a crystal. Its own atoms' chemical potentials are on average 0.08 eV higher than those that are used, and one element's may be many times that, which would shift the formation energies, but not the levels.", "The level (+2/+1) lies inside r²SCAN's own valence band, and would leave the gap if it moved with that edge to HSE06's. Only the nearest neighbours are listed, so longer bonds may be left out. HSE06 often makes so wide a gap too narrow, by a few tenths of an eV or, in the widest, by over 2 eV, so levels may lie further from one edge or both than is given, and one just inside the true gap may be missed. The edges' error also passes into the formation energies of charged states, and of those with a shallow or localised carrier.", "The remaining notes are on the crystal's structure and ground state.", "Another structure of this formula, one from the Materials Project in space group R-3, lies 65 meV per atom below the crystal."]}, "run_times": {"this_property": ["Our DFT code, r²SCAN single point (10 atoms, 98 k-points): 5 s on 4 vCPUs (Intel Xeon 6975P-C).", "Our DFT code, HSE06 single point (10 atoms, 98 k-points): 15 s on 16 vCPUs (AMD EPYC).", "Our DFT code, r²SCAN single point with band energies (10 atoms, 6×6×6 k-mesh, bands at 4 k-points): 7 s on 4 vCPUs (AMD EPYC).", "Our DFT code, r²SCAN DFPT Γ-point phonons, permittivity and Born charges with their ground state (10 atoms, 162 k-points, further k-points of its own for the field's response): 2.2 min on 4 vCPUs (AMD EPYC 7R43).", "pydefect, finite-size charge corrections, 41 runs: 2 to 3 s each on 4 vCPUs, summing to 90 s.", "Its runs, timed or not, include those on the perfect crystal, and any on an element, but not those behind its hull of competing phases."]}}